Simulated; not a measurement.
{"formula": "YVPt6", "space_group": "P4/mmm", "property": "relaxed structure and formation energy", "method": {"name": "r²SCAN", "program": "our DFT code", "known_error": "On magnetic metals in our tests, it missed measured formation enthalpies by 0.08 eV per atom and volumes by 2% on average. Its competing phases and elements may have used any of our builds. Put on one zero, their energies agreed within 0.13 meV per atom in nine of ten, but about one magnetic run in fifty ended in another state."}, "notes": ["A learned potential took the relaxation's first steps, and DFT finished it. No distortion of lower symmetry was looked for, except any that an order of spins or orbitals brings, so the crystal may be unstable against one.", "The values with spin–orbit coupling rest on a further run, with no atom moved and the spins started along c. All the others leave it out. In our tests on six compounds, our DFT code and VASP differed by 0.01 eV per atom on average in the coupling's effect on the formation energy.", "The hull is built from a list of measured and predicted phases of these elements, in the same method. Most of those were relaxed by a learned potential and then loosely by DFT, which in a few left the potential's cell as it was.", "In our tests the cohesive energies of 22 transition metals missed by 0.4 eV per atom on average, and a compound carries its elements' errors in proportion.", "The states at the Fermi level are averaged over about 0.1 eV.", "A label such as Pt1 counts that element's sites, in the structure's order.", "The formation energy is relative to hcp Y (ferromagnetic in r²SCAN, unlike the real metal; the moments lower that metal by about 40 meV per Y atom), bcc V and fcc Pt.", "Our list of phases has no other structure of this formula, so none was compared.", "r²SCAN can give a metal moments that are too large, or that the real one lacks, and can choose the wrong order."], "structure": {"cell": {"a": 3.99, "c": 8.035}, "sites": [["Y", "1a", 0, 0, 0], ["V", "1b", 0, 0, 0.5], ["Pt", "1c", 0.5, 0.5, 0], ["Pt", "1d", 0.5, 0.5, 0.5], ["Pt", "4i", 0, 0.5, 0.2669]], "relaxed_in": "r²SCAN", "before_relaxation": {"source": "a calculated one from the Alexandria database", "space_group": "P4/mmm", "cell": {"a": 4.019, "c": 8.079}, "sites": [["Y", "1a", 0, 0, 0], ["V", "1b", 0, 0, 0.5], ["Pt", "1c", 0.5, 0.5, 0], ["Pt", "1d", 0.5, 0.5, 0.5], ["Pt", "4i", 0, 0.5, 0.2683]]}}, "values": {"formation_energy_eV_per_atom": -0.774, "energy_above_hull_meV_per_atom": 16, "cohesive_energy_eV_per_atom": 6.13, "band_gap_eV": 0.0, "states_at_fermi_level_per_eV_per_atom": 0.61, "unenhanced_sommerfeld_coefficient_mJ_per_K2_per_mol_of_atoms": 1.44, "density_g_per_cm3": 17.01, "volume_Å3_per_atom": 15.99, "magnetic_order": "antiferromagnetic", "kind_of_order_is_decided_in_this_method": true, "net_moment_μB_per_formula_unit": 0.0, "formation_energy_with_spin_orbit_eV_per_atom": -0.746, "band_gap_with_spin_orbit_eV": 0.0, "states_at_fermi_level_with_spin_orbit_per_eV_per_atom": 0.62, "dimensions_of_bonding": 3, "is_polar": false, "nearest_neighbours_Å": {"Pt–Pt": 2.74, "V–Pt": 2.74, "Y–Pt": 2.82}, "neighbours": {"Y": "12 Pt (4 at 2.82 and 8 at 2.93 Å) [cuboctahedron]", "V": "12 Pt (8 at 2.74 and 4 at 2.82 Å) [cuboctahedron]", "Pt1": "4 Y at 2.82 Å and 8 Pt at 2.93 Å [cuboctahedron]", "Pt2": "8 Pt at 2.74 Å and 4 V at 2.82 Å [cuboctahedron]", "Pt3": "2 V at 2.74 Å, 8 Pt (2 at 2.74, 4 at 2.82 and 2 at 2.93 Å) and 2 Y at 2.93 Å [cuboctahedron]"}, "shortest_distances_of_other_pairs_Å": {"Y–Y": 3.99, "V–V": 3.99}, "lowest_mixture_of_other_formulas": [{"formula": "VPt3", "space_group": "Pm-3m", "share_of_atoms": 0.5, "formation_energy_eV_per_atom": -0.524, "structure_is_from": "the Materials Project"}, {"formula": "YPt3", "space_group": "Pm-3m", "share_of_atoms": 0.5, "formation_energy_eV_per_atom": -1.057, "structure_is_from": "the Materials Project"}], "energy_above_that_mixture_meV_per_atom": 16}, "run_times": {"relaxation_and_ground_state": ["The learned potential PET-OMat, first guess at the structure, which DFT may not use (8 atoms): 7 s on 4 vCPUs (Intel Xeon).", "Our DFT code, r²SCAN single point, 7 runs (8 atoms): from 8 s (392 k-points, spin-polarised, light settings) to 30 s (648 k-points, spin-polarised) on 4 vCPUs (AMD EPYC), summing to 1.7 min.", "Our DFT code, r²SCAN single point, 7 runs (spin-polarised): from 10 s (16 atoms, 250 k-points, light settings) to 25 s (32 atoms, 100 k-points, light settings) on 16 vCPUs (AMD EPYC), summing to 1.8 min.", "Our DFT code, r²SCAN relaxation (8 atoms, 294 k-points, spin-polarised, 5 steps): 11 s on 16 vCPUs (AMD EPYC).", "Our DFT code, r²SCAN single point with band energies (16 atoms, 324 k-points, bands at 111 k-points, spin-polarised): 34 s on 16 vCPUs (AMD EPYC).", "Our DFT code, r²SCAN single point with density of states (16 atoms, 98 k-points, 784-point k-mesh for the density of states, spin-polarised): 29 s on 16 vCPUs (AMD EPYC).", "Our DFT code, r²SCAN+SOC single point with density of states (16 atoms, 98 k-points, 784-point k-mesh for the density of states): 81 s on 16 vCPUs (AMD EPYC).", "Together these used 78 vCPU-minutes."]}}